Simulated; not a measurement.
{"material": "amorphous SiO₂/largely crystalline HfO₂ with an oxide layer of Ra, at 3.6×10¹⁴ cations/cm²", "family": "thinner and thicker dipole layers between amorphous silica and largely crystalline hafnia", "design": {"dopant": "Ra", "codopant": null, "share": 50, "cations": 4}, "added_cations_1e14_per_cm2": {"Ra": 3.63}, "method": "Learned potentials made this structure. NEP89 quenched the two films, and PET-MAD relaxed them, and then, with every mass set to 25 u, melted the middle of the stack at 5000 K, held it at 3200 K for 4.5 ps, cooled it to 1400 K in 9 ps and then to 100 K, and relaxed it. r²SCAN at 500 eV (PAW, Γ point, dipole correction) then relaxed it for up to 12 steps, towards 0.12 eV/Å. Atoms tagged 0 stayed where the potentials put them, and those tagged 2 moved as one body. The undoped stacks' and crystalline oxides' values were calculated beforehand in the DFT code, with the same PAW files. A threshold shift is the vacuum step of a blank, which is the same stack with a layer of HfO₂, less this stack's. The blank's layer has as many cations as this one. What HSE06 adds to the blank is taken from a blank with eight. No cell was tested for whether bonds still join the silica to the hafnia.", "check_against_measurements": "At this dose the method failed its check. With La, Al and Y, mean shifts from the blank were 0.165 V off, where predicting no shift gives 0.166, though the three came out in the measured order. From the stack with no layer, which wasn't the check's zero, they were 0.05 V off. The measured values were interpolated or scaled from other doses, and the other elements and quantities are unchecked at this one. No measured shift was compared for Ra.", "limits": "There is no silicon channel, gate metal or fixed charge, and the layer was put at the interface by hand. The potentials have no explicit long-range electrostatics. PET-MAD's energies favour large dipoles more than r²SCAN's do, so it probably exaggerates differences between layers. The slab's free faces can set its gap. The melt's height is fixed by an assumed volume for each oxide, which the added thickness mostly repeats.", "note": "This is one small glass. Its step scatters from glass to glass by 0.6 to 1.2 V, depending on the layer, so only the mean of many is a prediction. A state's shares are as the DFT code divides it among the atoms, and another division would give other shares.", "zero_of_the_shifts": "The blank only adds HfO₂ to HfO₂, which should shift nothing, yet its vacuum step lies 0.21 ± 0.05 V from that of the stack with no layer, for an unknown cause. So the zero of these shifts is unsure by about that much, and those from the blank were mostly more negative than the measured ones.", "threshold_shift_of_all_cells_V": {"mean": -0.875, "standard_error": 0.082, "cells": 128, "mean_from_the_stack_with_no_layer": -0.662}, "r2SCAN": {"vacuum_step_hafnia_less_silica_eV": -1.218, "slab_gap_eV": 4.202, "highest_filled_state_shares": {"O": 0.93, "Si": 0.03, "Hf": 0.02, "Ra": 0.02}, "lowest_empty_state_shares": {"O": 0.39, "Si": 0.0, "Hf": 0.61, "Ra": 0.0}, "threshold_shift_V": -0.095, "largest_force_left_eV_per_angstrom": 0.055, "dopants": {"Ra": {"effective_coordination_number": 6.52, "oxygen_bond_angstrom": 2.843, "share_of_its_oxygens_on_Si": 0.48, "share_of_its_oxygens_on_Hf": 0.52}}, "Si_O_Si_bridges": 45, "oxygens_on_one_Si": 6, "O_O_bonds": 0}, "structure_from_the_learned_potentials": {"cell_angstrom": [10.5, 10.5, 28.0], "elements": "O Si O Si O O O Si Si Si Si O O O O O O O Si O O O O O O O O Si Si O O O Si Si Si Si O O O O O Si O Si Si O O Si O O O Si Si Si O O Si O O O O O O O O O O Si Si O O Si O O O O Hf O Hf O Hf O O O O O O O Hf O O O O Hf O Hf Hf Hf Hf Hf O O O O O O O O Hf Hf O O O O O O O O Hf Hf O O Hf O Hf O O Hf O Hf O Hf O O Hf O Hf O Hf Hf O Hf O O Ra Ra O O Ra Ra O O", "tags": "11100011011101111000110011011101001011001111000111100000000100000100000112211211111112122112122122112222121111211122211212222222211211212212112211111111", "positions_angstrom": [[9.197, 4.448, 13.965], [3.342, 2.189, 12.224], [6.762, 2.639, 10.128], [8.991, 2.382, 6.439], [5.299, 9.043, 7.338], [9.316, 6.219, 5.353], [2.026, 1.232, 12.665], [8.562, 0.54, 11.775], [4.609, 7.704, 7.921], [1.739, 4.525, 11.272], [7.231, 3.206, 11.596], [3.467, 1.865, 10.626], [9.418, 9.768, 7.7], [10.188, 0.714, 12.034], [6.909, 5.648, 9.743], [2.843, 3.779, 12.214], [4.253, 5.163, 9.756], [3.86, 3.095, 8.226], [1.38, 1.75, 6.798], [6.755, 5.609, 5.345], [6.219, 4.013, 12.609], [4.906, 7.601, 9.523], [10.026, 8.776, 5.352], [5.055, 3.831, 6.086], [8.437, 4.243, 11.387], [8.51, 0.763, 10.147], [8.08, 2.36, 7.793], [5.439, 6.202, 10.198], [9.491, 4.821, 12.472], [1.544, 6.169, 11.073], [10.437, 7.407, 7.55], [8.077, 9.802, 12.608], [5.292, 5.45, 6.019], [2.692, 6.386, 6.37], [2.706, 0.957, 9.505], [8.342, 5.941, 8.979], [5.499, 6.403, 11.826], [9.777, 5.695, 9.695], [0.071, 2.704, 6.711], [8.96, 0.892, 5.734], [1.919, 4.038, 9.744], [1.17, 0.023, 11.866], [0.378, 4.052, 12.011], [0.048, 6.737, 10.702], [9.948, 10.167, 6.202], [8.339, 5.241, 7.538], [8.464, 3.611, 5.52], [7.51, 1.545, 9.116], [9.718, 6.461, 12.128], [1.328, 9.174, 12.673], [7.828, 1.911, 12.428], [4.161, 2.634, 6.704], [5.199, 0.071, 7.853], [8.218, 5.172, 5.919], [0.951, 0.298, 6.2], [2.693, 2.35, 6.032], [10.4, 7.28, 5.92], [2.547, 5.174, 7.463], [3.906, 0.121, 8.831], [10.397, 8.223, 10.017], [8.208, 7.57, 8.819], [5.4, 6.366, 7.386], [3.919, 6.022, 5.336], [6.625, 0.3, 8.56], [1.715, 1.569, 8.361], [1.718, 10.48, 10.349], [4.995, 1.237, 6.727], [9.597, 8.398, 8.55], [3.162, 4.442, 8.791], [3.12, 7.67, 7.264], [1.366, 6.71, 5.518], [5.697, 5.503, 13.184], [1.848, 6.24, 15.345], [1.745, 9.793, 22.66], [1.746, 6.296, 22.664], [8.135, 2.685, 18.413], [4.289, 4.432, 18.54], [1.743, 2.793, 22.661], [6.789, 9.749, 17.206], [10.469, 6.33, 18.988], [4.414, 1.083, 18.502], [1.509, 9.852, 15.405], [2.361, 7.752, 17.787], [5.005, 6.311, 18.945], [7.823, 8.081, 16.567], [4.15, 4.546, 20.651], [7.749, 4.705, 16.677], [9.399, 4.551, 20.65], [2.896, 8.044, 22.236], [5.45, 9.775, 18.988], [0.056, 9.763, 18.97], [9.403, 8.043, 20.651], [3.051, 10.127, 18.154], [2.892, 1.044, 22.233], [6.671, 1.046, 20.847], [1.03, 6.329, 17.195], [0.31, 9.794, 21.131], [5.56, 6.295, 21.135], [4.156, 8.173, 18.502], [9.086, 7.972, 18.55], [9.396, 1.05, 20.648], [1.425, 4.546, 20.846], [9.436, 9.798, 22.599], [9.434, 2.798, 22.6], [7.86, 6.361, 18.517], [9.438, 6.295, 22.606], [6.563, 6.172, 14.415], [10.461, 4.511, 17.048], [1.3, 9.65, 17.299], [8.913, 4.508, 18.425], [6.675, 4.547, 20.845], [5.458, 2.85, 18.981], [0.078, 2.834, 19.066], [5.289, 8.132, 16.85], [4.146, 1.045, 20.65], [6.997, 6.295, 22.664], [4.187, 9.796, 22.608], [2.153, 3.166, 15.573], [3.191, 4.845, 15.436], [8.142, 1.046, 22.232], [2.513, 4.927, 17.639], [4.187, 6.293, 22.604], [8.146, 8.044, 22.235], [1.43, 8.045, 20.845], [2.892, 4.543, 22.235], [6.994, 2.797, 22.662], [6.677, 8.044, 20.846], [5.556, 2.796, 21.134], [6.996, 9.794, 22.661], [9.233, 1.041, 18.43], [3.054, 2.585, 18.381], [5.558, 9.794, 21.136], [0.437, 1.184, 17.136], [8.205, 0.566, 16.585], [0.307, 2.796, 21.132], [8.036, 9.747, 18.764], [8.144, 4.546, 22.234], [1.421, 1.045, 20.844], [1.332, 2.996, 17.508], [0.309, 6.296, 21.135], [4.945, 4.878, 16.608], [6.691, 6.335, 16.523], [4.152, 8.051, 20.654], [4.184, 2.795, 22.603], [0.05, 2.195, 14.359], [9.633, 8.381, 14.158], [5.378, 0.726, 16.767], [4.456, 1.741, 13.252], [3.663, 9.628, 14.132], [6.712, 2.626, 15.372], [4.268, 5.232, 13.867], [10.404, 8.03, 16.944]]}, "structure_after_r2SCAN": {"cell_angstrom": [10.5, 10.5, 28.0], "elements": "O Si O Si O O O Si Si Si Si O O O O O O O Si O O O O O O O O Si Si O O O Si Si Si Si O O O O O Si O Si Si O O Si O O O Si Si Si O O Si O O O O O O O O O O Si Si O O Si O O O O Hf O Hf O Hf O O O O O O O Hf O O O O Hf O Hf Hf Hf Hf Hf O O O O O O O O Hf Hf O O O O O O O O Hf Hf O O Hf O Hf O O Hf O Hf O Hf O O Hf O Hf O Hf Hf O Hf O O Ra Ra O O Ra Ra O O", "tags": "11100011011101111000110011011101001011001111000111100000000100000100000112211211111112122112122122112222121111211122211212222222211211212212112211111111", "positions_angstrom": [[8.987, 4.398, 13.855], [3.221, 2.146, 12.214], [6.678, 2.615, 10.089], [8.991, 2.382, 6.439], [5.299, 9.043, 7.338], [9.316, 6.219, 5.353], [1.926, 1.146, 12.599], [8.457, 0.502, 11.674], [4.609, 7.704, 7.921], [1.655, 4.495, 11.249], [7.171, 3.201, 11.541], [3.409, 1.838, 10.622], [9.418, 9.768, 7.7], [10.076, 0.482, 12.043], [6.888, 5.647, 9.683], [2.719, 3.726, 12.208], [4.248, 5.175, 9.74], [3.86, 3.095, 8.226], [1.38, 1.75, 6.798], [6.755, 5.609, 5.345], [6.142, 4.038, 12.519], [4.889, 7.622, 9.511], [10.026, 8.776, 5.352], [5.055, 3.831, 6.086], [8.366, 4.235, 11.268], [8.553, 0.84, 10.074], [8.08, 2.36, 7.793], [5.438, 6.218, 10.149], [9.387, 4.8, 12.399], [1.513, 6.142, 11.077], [10.437, 7.407, 7.55], [7.816, 9.74, 12.332], [5.292, 5.45, 6.019], [2.692, 6.386, 6.37], [2.678, 0.925, 9.5], [8.342, 5.941, 8.979], [5.528, 6.466, 11.748], [9.788, 5.696, 9.661], [0.071, 2.704, 6.711], [8.96, 0.892, 5.734], [1.905, 4.034, 9.722], [1.106, -0.084, 11.801], [0.274, 4.029, 11.952], [0.034, 6.73, 10.698], [9.948, 10.167, 6.202], [8.339, 5.241, 7.538], [8.464, 3.611, 5.52], [7.485, 1.565, 9.094], [9.65, 6.434, 12.076], [1.33, 9.031, 12.512], [7.801, 1.907, 12.364], [4.161, 2.634, 6.704], [5.199, 0.071, 7.853], [8.218, 5.172, 5.919], [0.951, 0.298, 6.2], [2.693, 2.35, 6.032], [10.4, 7.28, 5.92], [2.547, 5.174, 7.463], [3.906, 0.121, 8.831], [10.388, 8.22, 10.012], [8.208, 7.57, 8.819], [5.4, 6.366, 7.386], [3.919, 6.022, 5.336], [6.625, 0.3, 8.56], [1.715, 1.569, 8.361], [1.641, 10.453, 10.277], [4.995, 1.237, 6.727], [9.597, 8.398, 8.55], [3.162, 4.442, 8.791], [3.12, 7.67, 7.264], [1.366, 6.71, 5.518], [5.608, 5.542, 13.082], [1.591, 6.384, 15.081], [1.454, 9.977, 22.393], [1.455, 6.479, 22.397], [7.878, 2.828, 18.169], [4.008, 4.596, 18.281], [1.453, 2.977, 22.393], [6.546, 9.928, 16.952], [10.213, 6.511, 18.731], [4.157, 1.257, 18.218], [1.171, 10.035, 15.17], [2.089, 7.922, 17.533], [4.768, 6.495, 18.657], [7.545, 8.219, 16.401], [3.86, 4.729, 20.384], [7.469, 4.86, 16.529], [9.109, 4.735, 20.382], [2.605, 8.228, 21.969], [5.182, 9.953, 18.732], [-0.223, 9.923, 18.719], [9.113, 8.227, 20.384], [2.806, 10.293, 17.841], [2.602, 1.228, 21.966], [6.38, 1.23, 20.58], [0.768, 6.49, 16.925], [0.019, 9.977, 20.864], [5.27, 6.479, 20.868], [3.883, 8.366, 18.22], [8.81, 8.136, 18.282], [9.106, 1.234, 20.381], [1.134, 4.729, 20.579], [9.146, 9.981, 22.332], [9.144, 2.982, 22.333], [7.601, 6.523, 18.341], [9.147, 6.479, 22.339], [6.419, 6.216, 14.323], [10.195, 4.688, 16.784], [1.024, 9.805, 17.054], [8.668, 4.654, 18.183], [6.384, 4.73, 20.578], [5.182, 3.026, 18.73], [-0.195, 3.049, 18.811], [4.984, 8.329, 16.561], [3.856, 1.229, 20.383], [6.706, 6.479, 22.396], [3.896, 9.98, 22.341], [1.928, 3.314, 15.353], [2.94, 4.986, 15.168], [7.851, 1.23, 21.965], [2.239, 5.098, 17.394], [3.896, 6.476, 22.337], [7.856, 8.228, 21.968], [1.139, 8.228, 20.577], [2.602, 4.727, 21.967], [6.703, 2.981, 22.394], [6.386, 8.228, 20.579], [5.266, 2.98, 20.867], [6.705, 9.978, 22.394], [8.967, 1.198, 18.163], [2.796, 2.758, 18.121], [5.267, 9.978, 20.868], [0.199, 1.354, 16.936], [7.99, 0.698, 16.318], [0.017, 2.979, 20.864], [7.759, 9.931, 18.53], [7.854, 4.73, 21.967], [1.131, 1.228, 20.577], [1.074, 3.19, 17.256], [0.019, 6.48, 20.868], [4.668, 5.036, 16.373], [6.401, 6.464, 16.411], [3.861, 8.234, 20.386], [3.893, 2.978, 22.336], [-0.166, 2.076, 14.237], [9.504, 8.434, 13.951], [5.144, 0.899, 16.521], [4.354, 1.763, 13.239], [3.495, 9.66, 14.065], [6.509, 2.809, 15.129], [4.123, 5.321, 13.654], [10.137, 8.183, 16.681]]}, "run_times": ["melt and quench of 2 cells with the learned potential PET-MAD, 64 runs (152 atoms): 1,861 to 4,522 s each on 4 vCPUs (AMD EPYC, Intel Xeon).", "r²SCAN relaxation, 128 runs (152 atoms): 225 to 1,373 s each on 16 vCPUs (AMD EPYC, Intel Xeon).", "HSE06 single point, 4 runs (152 atoms): 377 to 443 s each on 16 vCPUs (AMD EPYC)."]}